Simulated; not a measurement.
{"formula": "MgMoTeO6", "space_group": "P2_12_12", "property": "point defect", "of": {"defect": "F on O's site", "site": ["O", "4c", 0.2233, 0.671, 0.1065]}, "method": {"name": "HSE06 supercell at one k-point, with the atoms held where r²SCAN+rVV10 left them after a search in PBEsol, and corrected for its size", "program": "VASP 6.6.1, with our DFT code for the band gap and the permittivities, and pydefect 0.10.1 for the correction", "known_error": "Twenty donors' levels were 0.13 eV from measured ones on average, but the eight deeper than 0.1 eV were 0.3 off and the worst 1.2."}, "notes": ["Charges from +1 to −1 were calculated, in a supercell of 72 atoms whose images lie 10.3 Å apart. There, at one mean-value k-point, away from Γ, VASP relaxed 14 defect structures with PBEsol, and then, with r²SCAN+rVV10, the best at each charge that the defect held. A relaxation stops, often at its first step in the second functional, once it is predicted to gain under 4 meV more in the first or 8 meV in the second, and that gain is counted. One that runs out of steps may have up to 50 meV left. The size correction (after Kumagai and Oba) uses a static permittivity of 6 to 21 by axis. Of three sites it is on the one that is lowest at a charge of +1, by 0.29 and 0.65 eV in PBEsol. Its other charges were started only there, and on another site its levels may differ.", "Only the nearest neighbours are listed, so longer bonds may be left out.", "The remaining notes are on the crystal's structure and ground state.", "In a wide-gap oxide of Ti, V, Nb, Ta, Mo or W, the gap in r²SCAN+rVV10 is typically 0 to 15% below the measured edge of absorption, by our tests."], "caution": "Some of these results are doubtful; see the notes after them.", "values": {"host_band_gap_eV": 4.19, "stable_charges": [1, 0, -1], "transition_levels": [{"charges": "+1/0", "above_valence_band_eV": 3.43, "below_conduction_band_eV": 0.76}, {"charges": "0/-1", "above_valence_band_eV": 3.54, "below_conduction_band_eV": 0.65}]}, "structure": {"cell": {"a": 5.02, "b": 5.255, "c": 8.816}, "sites": [["Mg", "2a", 0, 0, 0.0317], ["Mo", "2b", 0, 0.5, 0.6889], ["Te", "2b", 0, 0.5, 0.2465], ["O", "4c", 0.1492, 0.2831, 0.5721], ["O", "4c", 0.2233, 0.671, 0.1065], ["O", "4c", 0.2346, 0.1733, 0.2068]], "relaxed_in": "r²SCAN+rVV10", "starting_structure": "a measured one from the Crystallography Open Database"}, "ground_state": {"method": "r²SCAN+rVV10", "program": "our DFT code", "energy_above_hull_meV_per_atom": 11, "magnetic_order": "none"}, "notes_on_the_results": {"notes": ["VASP then ran HSE06 on three of the defect's structures and on the perfect cell, with the atoms held. Those are the states that were stable in r²SCAN or might become so, and the hybrid hasn't tested any other charge. The valence-band top is the perfect cell's highest level, moved by r²SCAN's step from its k-point to the true top, and the gap of 4.2 eV is HSE06's by our DFT code. These values leave out spin–orbit coupling, which narrows the ground state's gap by 0.03 eV.", "As the Fermi level rises through the gap, the defect's charge goes from +1 to 0, then −1. (+1/0) lies 3.43 eV above the valence-band top and 0.76 eV below the conduction-band bottom. (0/−1) lies 3.54 eV above the valence-band top and 0.65 eV below the conduction-band bottom.", "Counting from the valence-band top, the study from r²SCAN+rVV10's energies, in the same gap, has (+1/0) at 3.27 eV; (0/−1) at 3.49 eV.", "At a charge of +1, it has 2 Mg at 2.09 to 2.22 Å and 1 Te at 2.23 Å, where O had 1 Te at 1.89 Å and 2 Mg at 2.05 to 2.16 Å. At a charge of 0, with one unpaired electron and 58% of the atoms' spin on one Te, it has 2 Mg at 1.97 to 2.05 Å, where O had 1 Te at 1.89 Å and 2 Mg at 2.05 to 2.16 Å (of which 1 Te is now 2.62 Å away), and lies 0.4 Å off the site. At a charge of −1, it has 2 Mg at 1.98 to 2.10 Å, 1 Mo at 2.33 Å and 1 O at 2.42 Å, where O had 1 Te at 1.89 Å and 2 Mg at 2.05 to 2.16 Å (of which 1 Te is now 2.87 Å away), and lies 1.0 Å off the site.", "The charge 0 is stable by only 0.05 eV, which is within this method's error, so it may not be stable at all. In the study in r²SCAN, the last electron at a charge of −1 is bound hardly more deeply, if at all, than one that traps itself in the perfect crystal, which gains 0.62 eV with its self-interaction avoided. So it may belong or pass to the host, and that charge may not be stable. In such a compound of Mo, HSE06's gap may be too wide as well as too narrow, and the levels' depths err with it."]}, "run_times": {"this_property": ["Our DFT code, r²SCAN single point, 2 runs (18 atoms): 19 s (48 k-points) and 27 s (150 k-points) on 4 vCPUs (AMD EPYC).", "Our DFT code, r²SCAN single point with band energies (18 atoms, 48 k-points, bands at 72 k-points): 12 s on 16 vCPUs (AMD EPYC).", "Our DFT code, r²SCAN single point with band energies, 3 runs (18 atoms): from 19 s (48 k-points, bands at 27 k-points) to 22 s (72 k-points, bands at 4 k-points) on 4 vCPUs (AMD EPYC), summing to 63 s.", "Our DFT code, HSE06 single point with band energies (18 atoms, 24 k-points, bands at 6 k-points): 81 s on 16 vCPUs (AMD EPYC).", "Our DFT code, r²SCAN DFPT Γ-point phonons, permittivity and Born charges with their ground state (18 atoms, 48 k-points, further k-points of its own for the field's response): 58 s on 16 vCPUs (AMD EPYC).", "pydefect, finite-size charge corrections, 15 runs: 2 to 3 s each on 4 vCPUs (AMD EPYC), summing to 33 s.", "Its runs, timed or not, include those on the perfect crystal, and the semilocal search for the defect's structures."]}}